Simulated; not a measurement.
{"material": "amorphous Si₀.₈Ga₀.₂O₁.₉ on GaP", "family": "amorphous insulators on silicon, germanium and other cubic channels", "design": {"channel": "GaP", "host": "Si", "guest": "Ga", "share": 0.2, "nitrogen": 0}, "what": "one cell of amorphous Si₀.₈Ga₀.₂O₁.₉", "formula": "Ga8O76Si32", "method": "Quenched from the melt with the learned potential PET-MAD, which also gave the vibrations, and relaxed with its cell in r²SCAN (our DFT code). The gap with vibrations is from one snapshot, so its difference from the gap at rest is noisy. A gap is at Γ. It passes over one filled level for every 20 anions, and up to as many empty ones that are spread over fewer than ten atoms. The optical permittivity is from r²SCAN in VASP.", "check_against_measurements": {"summary": "This method failed its check, against internal photoemission from one group on 12 channels and photoemission from seven groups on silicon. Between channels, a change in the insulator's conduction edge over the channel's valence edge was 0.68 eV off (root mean square), where 0.5 was allowed and predicting no change gives 0.70. A change of insulator was 0.69 eV off for electrons, against 0.64, and 0.87 for holes, against 0.92. Without silica, both were about twice as far off as predicting no change. Against internal photoemission, the conduction edges of insulators other than silica lay 0.5 eV too low on silicon, on average, and 0.5 eV too high on germanium. Barriers for holes were 0.7 eV too high on average, and Al₂O₃'s and HfO₂'s on silicon 0.9 to 2.3 eV too high. Nine of the alloy channels weren't compared, SiGe among them. The channel's gap, which the barrier for electrons subtracts, is unchecked, as are the density, the permittivity and the bonds.", "properties": {}}, "caveats": ["By our own rule, a cell is partly crystallised if its cations' strongest Bragg peak is over half a perfect crystal's. Glassy ones have 0.15 to 0.4 of it, and some lie between.", "The hybrid's gaps of these glasses can miss those of real films by about 2 eV either way. Silica's is 9.9 eV against a measured 8.9 (Afanas'ev and Stesmans, 2000)."], "quench_ps": 13.8, "partly_crystallised": false, "density_g_cm3": 2.458, "optical_permittivity_zz": 2.197, "gap_ev": {"r2scan": 4.584, "hse06": 5.797, "dielectric_dependent_pbe0": 8.763, "dielectric_dependent_pbe0_with_vibrations": 8.336}, "cations": {"Ga": {"anions_around": 3.75, "median_bond_angstrom": 1.816}, "Si": {"anions_around": 4.0, "median_bond_angstrom": 1.619}}, "largest_force_left_ev_angstrom": 0.023, "structure_from_learned_potential": {"lattice_angstrom": [[12.221, 0.0, 0.0], [0.0, 12.221, 0.0], [0.0, 0.0, 12.221]], "sites_fractional": [["O", 0.719, 0.6793, 0.9332], ["O", 0.0761, 0.722, 0.027], ["O", 0.714, 0.941, 0.5665], ["O", 0.5171, 0.2623, 0.3415], ["Si", 0.1486, 0.9006, 0.8402], ["Si", 0.0273, 0.8155, 0.5227], ["Ga", 0.9484, 0.4674, 0.0737], ["Si", 0.3159, 0.7399, 0.4097], ["O", 0.4866, 0.1307, 0.1759], ["O", 0.0628, 0.4023, 0.0127], ["O", 0.2629, 0.1829, 0.8395], ["Si", 0.8135, 0.8817, 0.0705], ["O", 0.5675, 0.7765, 0.6335], ["O", 0.2634, 0.4722, 0.0161], ["Ga", 0.1027, 0.5938, 0.4812], ["Si", 0.067, 0.8516, 0.0591], ["Ga", 0.2622, 0.7978, 0.6079], ["O", 0.3603, 0.3214, 0.1535], ["O", 0.0078, 0.6884, 0.55], ["Si", 0.7417, 0.6295, 0.4561], ["O", 0.0519, 0.8286, 0.391], ["Si", 0.9324, 0.5236, 0.3318], ["O", 0.7521, 0.7421, 0.524], ["Si", 0.6615, 0.2955, 0.615], ["O", 0.3632, 0.7725, 0.9794], ["O", 0.4158, 0.6708, 0.3579], ["Si", 0.29, 0.0632, 0.3499], ["O", 0.4734, 0.4831, 0.0723], ["O", 0.633, 0.3421, 0.1296], ["O", 0.866, 0.0893, 0.4837], ["O", 0.941, 0.8846, 0.0378], ["O", 0.908, 0.4765, 0.21], ["O", 0.7384, 0.9094, 0.9664], ["Si", 0.9825, 0.3956, 0.5358], ["O", 0.575, 0.3442, 0.5309], ["O", 0.7403, 0.5368, 0.5514], ["O", 0.336, 0.1392, 0.0352], ["O", 0.0585, 0.9772, 0.7858], ["O", 0.7173, 0.1435, 0.2679], ["Si", 0.1434, 0.8681, 0.3064], ["Si", 0.7278, 0.0122, 0.2653], ["Si", 0.8223, 0.9648, 0.4898], ["O", 0.6038, 0.9624, 0.2567], ["Si", 0.4911, 0.671, 0.662], ["O", 0.3548, 0.8331, 0.4961], ["O", 0.1198, 0.771, 0.8196], ["O", 0.4776, 0.4682, 0.3847], ["O", 0.778, 0.7591, 0.1197], ["Si", 0.4932, 0.2142, 0.7337], ["O", 0.1442, 0.9186, 0.9731], ["Si", 0.3202, 0.2146, 0.5594], ["Si", 0.7904, 0.4884, 0.6621], ["Si", 0.3664, 0.1961, 0.9189], ["O", 0.47, 0.601, 0.5531], ["O", 0.4771, 0.3453, 0.7457], ["O", 0.1831, 0.9884, 0.3438], ["O", 0.5343, 0.5935, 0.7589], ["O", 0.9845, 0.2619, 0.5457], ["Si", 0.4778, 0.8232, 0.0218], ["Ga", 0.3747, 0.8126, 0.8364], ["O", 0.0518, 0.5775, 0.3409], ["Si", 0.3713, 0.404, 0.0486], ["O", 0.8759, 0.131, 0.6898], ["Si", 0.1579, 0.4532, 0.9356], ["O", 0.1305, 0.8608, 0.5957], ["O", 0.366, 0.3173, 0.4895], ["O", 0.4707, 0.1504, 0.8494], ["O", 0.7958, 0.9767, 0.1584], ["Si", 0.8273, 0.6061, 0.8851], ["O", 0.9203, 0.4246, 0.4214], ["O", 0.623, 0.6271, 0.3971], ["O", 0.5667, 0.7412, 0.0738], ["Si", 0.1855, 0.2653, 0.7694], ["Si", 0.4834, 0.3463, 0.4348], ["O", 0.8542, 0.5124, 0.9714], ["O", 0.9204, 0.8921, 0.5412], ["Ga", 0.9998, 0.1029, 0.7566], ["O", 0.4586, 0.9249, 0.1047], ["O", 0.0995, 0.8747, 0.1828], ["O", 0.2369, 0.6678, 0.4958], ["O", 0.3726, 0.73, 0.707], ["Si", 0.4989, 0.5916, 0.4229], ["Ga", 0.6108, 0.2378, 0.2313], ["Si", 0.6841, 0.6809, 0.0686], ["Ga", 0.5666, 0.4517, 0.7973], ["Si", 0.0606, 0.6847, 0.8998], ["Si", 0.6036, 0.4504, 0.0602], ["O", 0.5256, 0.8504, 0.8918], ["O", 0.2917, 0.1196, 0.4698], ["O", 0.2222, 0.2545, 0.641], ["O", 0.7887, 0.5686, 0.7656], ["Si", 0.4863, 0.9967, 0.2136], ["O", 0.7711, 0.2646, 0.5529], ["O", 0.0612, 0.2291, 0.7861], ["Si", 0.3622, 0.1898, 0.1558], ["O", 0.3966, 0.322, 0.9478], ["O", 0.2721, 0.9092, 0.7876], ["O", 0.6182, 0.1964, 0.6908], ["O", 0.931, 0.6858, 0.8715], ["O", 0.3969, 0.9908, 0.3109], ["Ga", 0.6773, 0.826, 0.8644], ["O", 0.1161, 0.5677, 0.8846], ["O", 0.8342, 0.6103, 0.3653], ["O", 0.2464, 0.7844, 0.3069], ["O", 0.1946, 0.3838, 0.8287], ["Si", 0.8773, 0.187, 0.5699], ["O", 0.4143, 0.1655, 0.6393], ["O", 0.7859, 0.946, 0.3641], ["Si", 0.6941, 0.8186, 0.6156], ["O", 0.7443, 0.8133, 0.7374], ["O", 0.6711, 0.5574, 0.1094], ["O", 0.6272, 0.4398, 0.9306], ["O", 0.9069, 0.4348, 0.6415], ["O", 0.6931, 0.399, 0.7005], ["O", 0.0975, 0.4576, 0.5429], ["O", 0.281, 0.1538, 0.2518]]}, "structure_after_r2scan": {"lattice_angstrom": [[12.288, 0.117, 0.107], [0.117, 12.211, 0.083], [0.107, 0.083, 12.034]], "sites_fractional": [["O", 0.7194, 0.6776, 0.932], ["O", 0.0747, 0.7259, 0.0303], ["O", 0.7115, 0.9422, 0.5675], ["O", 0.518, 0.2592, 0.345], ["Si", 0.1481, 0.907, 0.8393], ["Si", 0.026, 0.81, 0.5265], ["Ga", 0.9519, 0.4649, 0.0686], ["Si", 0.314, 0.7371, 0.4006], ["O", 0.4867, 0.13, 0.1793], ["O", 0.0682, 0.4004, 0.0091], ["O", 0.2654, 0.1881, 0.8454], ["Si", 0.8087, 0.879, 0.0676], ["O", 0.5623, 0.78, 0.6315], ["O", 0.2646, 0.4751, 0.018], ["Ga", 0.1039, 0.5889, 0.4785], ["Si", 0.0614, 0.8559, 0.06], ["Ga", 0.26, 0.7889, 0.6027], ["O", 0.3602, 0.3232, 0.1604], ["O", 0.0088, 0.682, 0.5523], ["Si", 0.7399, 0.6292, 0.45], ["O", 0.0518, 0.8267, 0.3932], ["Si", 0.935, 0.5247, 0.3286], ["O", 0.7441, 0.7434, 0.5149], ["Si", 0.6636, 0.2969, 0.6144], ["O", 0.362, 0.7756, 0.9831], ["O", 0.4167, 0.6705, 0.3479], ["Si", 0.2895, 0.0594, 0.3562], ["O", 0.4725, 0.4846, 0.0756], ["O", 0.6317, 0.3397, 0.129], ["O", 0.8681, 0.0854, 0.4881], ["O", 0.9357, 0.8841, 0.0336], ["O", 0.9123, 0.4772, 0.2066], ["O", 0.733, 0.9069, 0.9634], ["Si", 0.9848, 0.3915, 0.5339], ["O", 0.5764, 0.3477, 0.531], ["O", 0.7425, 0.5372, 0.5485], ["O", 0.3348, 0.1419, 0.0419], ["O", 0.0634, 0.9878, 0.7799], ["O", 0.7168, 0.1405, 0.2699], ["Si", 0.141, 0.8699, 0.3062], ["Si", 0.7268, 0.0093, 0.2671], ["Si", 0.8229, 0.9623, 0.4928], ["O", 0.6035, 0.9607, 0.2631], ["Si", 0.4891, 0.6729, 0.6594], ["O", 0.3492, 0.8297, 0.4878], ["O", 0.1175, 0.7782, 0.8204], ["O", 0.4758, 0.4677, 0.3827], ["O", 0.775, 0.7563, 0.1195], ["Si", 0.4965, 0.2142, 0.7361], ["O", 0.1384, 0.9245, 0.9737], ["Si", 0.3234, 0.2114, 0.5631], ["Si", 0.7919, 0.4874, 0.6605], ["Si", 0.3683, 0.1987, 0.9239], ["O", 0.4702, 0.6052, 0.5485], ["O", 0.4789, 0.3455, 0.7465], ["O", 0.1829, 0.9867, 0.3489], ["O", 0.5336, 0.594, 0.7567], ["O", 0.9862, 0.2574, 0.5424], ["Si", 0.4766, 0.8232, 0.0223], ["Ga", 0.3728, 0.8148, 0.8365], ["O", 0.0529, 0.5776, 0.3371], ["Si", 0.372, 0.4064, 0.0533], ["O", 0.8774, 0.1383, 0.6958], ["Si", 0.163, 0.4575, 0.9347], ["O", 0.1286, 0.8529, 0.5982], ["O", 0.3678, 0.3151, 0.4921], ["O", 0.4734, 0.1507, 0.8547], ["O", 0.7901, 0.9743, 0.1553], ["Si", 0.8295, 0.6069, 0.8825], ["O", 0.9229, 0.4247, 0.4196], ["O", 0.6235, 0.6223, 0.3892], ["O", 0.5654, 0.7394, 0.0738], ["Si", 0.1884, 0.2703, 0.7728], ["Si", 0.484, 0.3462, 0.4362], ["O", 0.8562, 0.5099, 0.9681], ["O", 0.9175, 0.8856, 0.5467], ["Ga", 0.003, 0.1158, 0.7602], ["O", 0.462, 0.9258, 0.1057], ["O", 0.0902, 0.8836, 0.1847], ["O", 0.2372, 0.6625, 0.489], ["O", 0.3693, 0.7298, 0.7061], ["Si", 0.499, 0.5913, 0.4165], ["Ga", 0.6102, 0.2346, 0.2316], ["Si", 0.6831, 0.6785, 0.069], ["Ga", 0.5657, 0.4518, 0.7965], ["Si", 0.06, 0.69, 0.9016], ["Si", 0.6024, 0.4508, 0.0614], ["O", 0.5231, 0.8498, 0.8891], ["O", 0.2941, 0.1141, 0.4776], ["O", 0.2232, 0.2529, 0.6429], ["O", 0.7927, 0.5698, 0.7622], ["Si", 0.4875, 0.9952, 0.2163], ["O", 0.7729, 0.2653, 0.5492], ["O", 0.0637, 0.2393, 0.7938], ["Si", 0.3624, 0.1914, 0.1627], ["O", 0.3995, 0.3236, 0.9523], ["O", 0.2723, 0.9143, 0.7898], ["O", 0.6214, 0.1964, 0.6913], ["O", 0.9315, 0.6874, 0.8726], ["O", 0.3959, 0.9869, 0.3136], ["Ga", 0.6739, 0.8243, 0.8617], ["O", 0.1186, 0.5733, 0.886], ["O", 0.8357, 0.6121, 0.36], ["O", 0.2435, 0.7841, 0.298], ["O", 0.202, 0.3908, 0.8251], ["Si", 0.8783, 0.1862, 0.5699], ["O", 0.4183, 0.1641, 0.6435], ["O", 0.79, 0.9445, 0.365], ["Si", 0.6891, 0.8177, 0.6118], ["O", 0.7409, 0.8046, 0.7332], ["O", 0.6701, 0.5548, 0.1117], ["O", 0.6273, 0.4425, 0.9299], ["O", 0.9073, 0.4293, 0.6411], ["O", 0.6946, 0.3993, 0.7003], ["O", 0.0991, 0.451, 0.5405], ["O", 0.2814, 0.155, 0.2607]]}, "run_times": ["r²SCAN and HSE06 on the channel's crystal in our DFT code (8 atoms): 15 s on 16 vCPUs (AMD EPYC).", "melt, quench and vibrations of the glass with PET-MAD, 6 runs (116 atoms): 928 to 2,333 s each on 4 vCPUs (AMD EPYC, Intel Xeon).", "r²SCAN relaxation of the glass in our DFT code, 6 runs (116 atoms): 116 to 770 s each on 16 vCPUs (AMD EPYC, Intel Xeon).", "levels of the glass in our DFT code, once with HSE06 and twice with dielectric-dependent PBE0, 6 runs (116 atoms): 387 to 1,150 s each on 16 vCPUs (AMD EPYC, Intel Xeon).", "melt and quench of the insulator on the channel with PET-MAD, 10 runs (245 atoms): 624 to 1,297 s each on 16 vCPUs (AMD EPYC, Intel Xeon).", "r²SCAN relaxation of the stack in our DFT code, 10 runs (245 atoms): 139 to 278 s each on 16 vCPUs (AMD EPYC)."]}